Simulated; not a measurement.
{"formula": "Rh3Sn2Sb2", "space_group": "P2_1/c", "property": "Mössbauer parameters", "of": {"nucleus": "121Sb"}, "method": {"name": "r²SCAN", "program": "dft", "known_error": "In our tests its isomer shifts missed 16 measured ones by 0.5 mm/s on average, and its quadrupole couplings missed 83 measured ones of various elements, three of them Sb's, by 10% in the median."}, "notes": ["The parameters are for atoms at rest. Velocities are for the γ ray of 37.13 keV. The coupling is eQVzz, for the ground level's tabulated quadrupole moment Q of −543 mb (Stone, IAEA, INDC(NDS)-0833, 2021).", "The isomer shift is against InSb, from the density at the nucleus by a straight line that is fitted to the measured shifts of 16 sites. In our tests that line put InSb itself at +0.47 mm/s, and not at zero. How well it ranks similar crystals hasn't been tested.", "Spin–orbit coupling is left out, which can move the gradients at and beside Sn and Sb. In our tests it moved some heavy elements' by next to nothing, and Bi's in Bi₂Se₃ by over half."], "structure": {"cell": {"a": 6.87, "b": 6.867, "c": 6.779, "beta": 113.61}, "sites": [["Rh", "2a", 0, 0, 0], ["Rh", "4e", 0.283, 0.0023, 0.787], ["Sn", "4e", 0.1232, 0.1567, 0.3908], ["Sb", "4e", 0.3674, 0.6709, 0.6611]], "relaxed_in": "r²SCAN", "starting_structure": "a calculated one from the Alexandria database"}, "values": {"sites": {"Sb": {"isomer_shift_mm_per_s": -0.05, "quadrupole_coupling_mm_per_s": -12.29, "Vzz_1e21_V_per_m2": 28.0, "asymmetry": 0.3, "Vzz_axis": "at 82° to its shortest bond (to Rh)"}}}, "ground_state": {"method": "r²SCAN", "program": "dft", "energy_above_hull_meV_per_atom": 80, "magnetic_order": "none"}, "notes_on_the_results": {"notes": ["By Löwdin's projections, Sb's valence shell holds 1.65 s and 3.16 p electrons, of which the p orbital along the axis of Vzz holds 0.94 electrons, and the two across it 1.11 each on average. These counts move charge from anions to cations, so they compare only between sites with like neighbours, and to about 0.03 electron. In our tests an imbalance of under 0.2 electron followed the gradient poorly. In a few test crystals an s electron was worth about −19 mm/s of shift, and a p electron +1."]}, "run_times": {"this_property": ["r²SCAN single point with electric field gradients, 2 runs (14 atoms): 28 s (300 k-points) and 67 s (650 k-points) on 16 vCPUs (Intel Xeon).", "r²SCAN single point (14 atoms, 300 k-points): 34 s on 16 vCPUs (Intel Xeon).", "Together these used 34 vCPU-minutes."]}}